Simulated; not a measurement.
{"formula": "SrCrThN4", "space_group": "P2_1/m", "property": "relaxed structure and formation energy", "method": {"name": "r²SCAN", "program": "our DFT code", "known_error": "On compounds other than oxides and halides in our tests, it missed measured formation enthalpies by 0.06 eV per atom and volumes by 1.6% on average. Its competing phases and elements may have used any of our builds. Put on one zero, their energies agreed within 0.13 meV per atom in nine of ten, but about one magnetic run in fifty ended in another state."}, "notes": ["A learned potential took the relaxation's first steps, and DFT finished it. No distortion of lower symmetry was looked for, except any that an order of spins or orbitals brings, so the crystal may be unstable against one.", "The values with spin–orbit coupling rest on a further run, with no atom moved. All the others leave it out. In our tests on ThN and ThTe, the coupling raised the formation energy by 0.01 eV per atom in our DFT code, but by 0.06 and 0.03 in VASP.", "The hull is built from a list of measured and predicted phases of these elements, in the same method. Most of those were relaxed by a learned potential and then loosely by DFT, which in a few left the potential's cell as it was.", "In our tests the cohesive energies of 22 transition metals missed by 0.4 eV per atom on average, and a compound carries its elements' errors in proportion.", "In our tests the cohesive energies of Th to Cm missed by up to 1 eV per atom.", "A label such as N1 counts that element's sites, in the structure's order.", "Our list of phases has no other structure of this formula, so none was compared.", "Thorium has no stable isotope, so this crystal is radioactive.", "The gap in r²SCAN is typically 20 to 30% too narrow, by our tests."], "values": {"formation_energy_eV_per_atom": -1.22, "energy_above_hull_meV_per_atom": 41, "cohesive_energy_eV_per_atom": 5.56, "band_gap_eV": 1.96, "gap_is_direct": false, "least_direct_gap_eV": 2.15, "density_g_per_cm3": 6.42, "volume_Å3_per_atom": 15.81, "magnetic_order": "none", "formation_energy_with_spin_orbit_eV_per_atom": -1.22, "band_gap_with_spin_orbit_eV": 1.95, "least_direct_gap_with_spin_orbit_eV": 2.13, "dimensions_of_bonding": 3, "is_polar": false, "nearest_neighbours_Å": {"Cr–N": 1.71, "Th–N": 2.39, "Sr–N": 2.72}, "neighbours": {"Sr": "8 N at 2.72 to 3.03 Å", "Cr": "4 N (2 at 1.71, 1 at 1.72 and 1 at 1.74 Å) and 4 Th (1 at 3.04, 1 at 3.10 and 2 at 3.27 Å) [CrN₄ tetrahedron, angles 103 to 116°]", "Th": "8 N (6 at 2.39 to 2.59 and 2 at 2.94 Å), 4 Cr (1 at 3.04, 1 at 3.10 and 2 at 3.27 Å), 2 Sr at 3.55 and 3.61 Å and 2 Th at 3.80 Å [1 more N at 3.60 Å]", "N1": "1 Cr at 1.72 Å, 3 Th (1 at 2.45 and 2 at 2.94 Å) and 1 Sr at 2.81 Å", "N2": "1 Cr at 1.74 Å, 1 Th at 2.39 Å and 3 Sr (1 at 2.74 and 2 at 2.89 Å)", "N3": "1 Cr at 1.71 Å, 2 Th at 2.43 and 2.59 Å and 2 Sr at 2.72 and 3.03 Å"}, "shortest_distances_of_other_pairs_Å": {"Sr–Cr": 3.29}, "lowest_mixture_of_other_formulas": [{"formula": "CrTh3N6", "space_group": "Cmc2_1", "share_of_atoms": 0.476, "formation_energy_eV_per_atom": -1.575, "structure_is_from": "Alexandria"}, {"formula": "Sr2CrN3", "space_group": "P-1", "share_of_atoms": 0.429, "formation_energy_eV_per_atom": -1.094}, {"formula": "N2", "space_group": "Pa-3", "share_of_atoms": 0.048, "formation_energy_eV_per_atom": -0.016, "structure_is_from": "the Materials Project"}, {"formula": "CrN", "space_group": "Fm-3m", "share_of_atoms": 0.048, "formation_energy_eV_per_atom": -0.862, "structure_is_from": "the Materials Project"}], "energy_above_that_mixture_meV_per_atom": 41}, "structure": {"cell": {"a": 5.868, "b": 5.501, "c": 7.142, "beta": 106.24}, "sites": [["Sr", "2e", 0.2144, 0.25, 0.4254], ["Cr", "2e", 0.7271, 0.25, 0.8091], ["Th", "2e", 0.2671, 0.25, 0.9419], ["N", "2e", 0.9038, 0.25, 0.0458], ["N", "2e", 0.9233, 0.25, 0.6664], ["N", "4f", 0.4603, 0.5056, 0.219]], "relaxed_in": "r²SCAN", "before_relaxation": {"source": "a calculated one from the Alexandria database", "space_group": "P2_1/m", "cell": {"a": 5.904, "b": 5.533, "c": 7.181, "beta": 105.95}, "sites": [["Sr", "2e", 0.212, 0.25, 0.4219], ["Cr", "2e", 0.7299, 0.25, 0.8112], ["Th", "2e", 0.2684, 0.25, 0.9406], ["N", "2e", 0.908, 0.25, 0.0475], ["N", "2e", 0.9266, 0.25, 0.6668], ["N", "4f", 0.4594, 0.5048, 0.2154]]}}, "notes_on_the_results": {"notes": ["Through its 8 N, Sr shares faces with 2 Th, edges with 4 Sr, 3 Cr and 2 Th, and corners with 2 Sr, 2 Cr and 4 Th. Through its 4 N, Cr shares edges with 3 Sr and 4 Th, and corners with 2 Sr. Through its 8 N, Th shares faces with 2 Sr, edges with 2 Sr, 4 Cr and 4 Th, and corners with 4 Sr and 2 Th.", "The formation energy is relative to fcc Sr (ferromagnetic in r²SCAN, unlike the real metal; the moments lower that metal by about 8 meV per Sr atom), antiferromagnetic bcc Cr, fcc Th and N₂ molecules.", "No moments survive from a start with parallel spins.", "The band gap is indirect, from a point near k = (0.14, 0.37, −0.15) to a point near k = (0.3, 0, −0.05). The least direct gap lies at a point near k = (0, 0.39, 0). Here k is in the reciprocal axes of the conventional cell."]}, "run_times": {"relaxation_and_ground_state": ["The learned potential PET-OMat, first guess at the structure, which DFT may not use (14 atoms): 7 s on 4 vCPUs (AMD EPYC).", "Our DFT code, r²SCAN single point, 2 runs (14 atoms): 7 s (30 k-points) and 22 s (48 k-points, spin-polarised) on 4 vCPUs (Intel Xeon).", "Our DFT code, r²SCAN single point (14 atoms, 200 k-points): 7 s on 16 vCPUs (Intel Xeon).", "Our DFT code, r²SCAN relaxation (14 atoms, 48 k-points, 7 steps): 13 s on 16 vCPUs (Intel Xeon).", "Our DFT code, r²SCAN single point with band energies, 2 runs (14 atoms, 40 k-points): 8 s (bands at 115 k-points) and 9 s (bands at 81 k-points) on 16 vCPUs (Intel Xeon).", "Our DFT code, r²SCAN single point with band energies (14 atoms, 40 k-points, bands at 10 k-points): 12 s on 4 vCPUs (Intel Xeon).", "Our DFT code, r²SCAN+SOC single point with band energies (14 atoms, 30 k-points, bands at 15 k-points): 8 s on 16 vCPUs (Intel Xeon).", "Together these used 15 vCPU-minutes."]}}